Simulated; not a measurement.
{"formula": "NbI5", "space_group": "P-1", "property": "relaxed structure and ground state", "method": {"name": "PBE+D3", "program": "dft", "in_general": "The crystal is relaxed with density functional theory in a plane-wave PAW code, using PBE+D3, with spin. That is PBE, a GGA functional, with the D3(BJ) correction for dispersion forces. DFT starts from a learned potential's guess (PET-MAD or PET-OMat) where that lies near the starting structure, and from the starting structure too where the guess goes far. A few collinear magnetic orders are tried wherever a moment survives, and the relaxation keeps the starting symmetry unless such an order lowers it. All this is at 0 K, for perfectly ordered crystals, without zero-point energy, spin–orbit coupling or a Hubbard U.", "caveats": ["Spin–orbit coupling, which is left out, may narrow this gap. In our tests on 207 iodides, pooled over methods from PBE and r²SCAN to hybrids and G₀W₀, it took 0.2 eV off the gap in the median, and up to 0.5."]}, "structure": {"cell": {"a": 6.957, "b": 7.531, "c": 10.229, "alpha": 108.92, "beta": 90.87, "gamma": 116.38}, "sites": [["Nb", "2i", 0.1076, 0.2235, 0.2238], ["I", "2i", 0.0757, 0.8117, 0.5541], ["I", "2i", 0.1293, 0.6089, 0.8506], ["I", "2i", 0.2508, 0.1925, 0.953], ["I", "2i", 0.3203, 0.0026, 0.2498], ["I", "2i", 0.466, 0.5971, 0.3391]], "relaxed_in": "PBE+D3", "starting_structure": "a measured one from the Crystallography Open Database", "before_relaxation": {"space_group": "P-1", "cell": {"a": 6.977, "b": 7.591, "c": 10.322, "alpha": 109.07, "beta": 90.93, "gamma": 116.17}, "sites": [["Nb", "2i", 0.1066, 0.2243, 0.2242], ["I", "2i", 0.0781, 0.8134, 0.5585], ["I", "2i", 0.1271, 0.6116, 0.8508], ["I", "2i", 0.2483, 0.1893, 0.9545], ["I", "2i", 0.3154, 0.0051, 0.2512], ["I", "2i", 0.4618, 0.5921, 0.3364]]}}, "values": {"volume_Å3_per_atom": 37.17, "density_g_per_cm3": 5.42, "formation_energy_eV_per_atom": -0.397, "band_gap_eV": 0.62, "least_direct_gap_eV": 0.74, "magnetic_order": "none"}, "measured": ["Measured at an unlisted temperature: a = 6.977 Å, b = 7.591 Å, c = 10.322 Å, α = 109.07°, β = 90.93° and γ = 116.17° (Zeitschrift für Naturforschung B 35, 12, 1980; COD 7221145). The relaxed volume is 2.0% smaller. In the measured cell, the relaxed fractional coordinates put every atom within 0.05 Å of its measured place."], "notes_on_the_results": {"notes": ["Relaxed NbI₅: space group P-1, 12 atoms in the primitive cell, 37.17 Å³ per atom, 5.42 g/cm³", "Neighbours: Nb has 6 I at 2.65 to 2.93 Å [NbI₆ octahedron, uneven bonds, angles 81 to 101°]. I1 has 1 Nb at 2.65 Å. I2 has 1 Nb at 2.71 Å. I3 has 2 Nb at 2.92 and 2.93 Å (99° apart). I4 has 1 Nb at 2.74 Å. I5 has 1 Nb at 2.65 Å.", "The strongest bonds, judged by their lengths, form separate Nb₂I₁₀ groups, and the shortest contact between those is I–I at 3.88 Å.", "Formation energy: −0.397 eV per atom, from bcc Nb (space group Im-3m) and solid I₂ (space group Cmce).", "Magnetism: no moments survive from a start with parallel spins.", "Band gap (PBE+D3): 0.62 eV, indirect, from Γ to a point near k = (0.33, 0.14, −0.34). The least direct gap is 0.74 eV, at a point near k = (0.03, −0.02, 0.07). Spin–orbit coupling, which is left out, may narrow this gap. In our tests on 207 iodides, pooled over methods from PBE and r²SCAN to hybrids and G₀W₀, it took 0.2 eV off the gap in the median, and up to 0.5. Here k is in the reciprocal axes of the conventional cell."]}, "run_times": {"this_calculation": ["PBE+D3 single point (12 atoms, 24 k-points, spin-polarised): 18 s on 4 vCPUs (AMD EPYC).", "PBE+D3 single point (12 atoms, 144 k-points): 13 s on 16 vCPUs (AMD EPYC).", "PBE+D3 relaxation, 2 runs (12 atoms): 14 s (90 k-points, 2 steps) and 28 s (48 k-points, 8 steps) on 16 vCPUs (AMD EPYC).", "PBE+D3 single point with band energies, 2 runs (12 atoms, 60 k-points): 8 s (bands at 37 k-points) and 28 s (bands at 190 k-points) on 16 vCPUs (AMD EPYC).", "PBE+D3 single point with band energies (12 atoms, 60 k-points, bands at 15 k-points): 20 s on 4 vCPUs (AMD EPYC).", "s-dftd3, D3 dispersion energies at several volumes (12 atoms): 1 s on 4 vCPUs (AMD EPYC).", "Together these used 27 vCPU-minutes."]}}